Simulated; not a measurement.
{"formula": "MgMn2O4", "space_group": "P2_1", "property": "relaxed structure and formation energy", "method": {"name": "r²SCAN+U (U = 1.7 eV on Mn)", "program": "dft", "known_error": "On oxides and halides with a U in our tests, it missed measured formation enthalpies by 0.03 eV per atom and volumes by 1% on average. Its competing phases and elements may have used any of our builds. Put on one zero, their energies agreed within 0.13 meV per atom in nine of ten, but about one magnetic run in fifty ended in another state."}, "notes": ["A learned potential took the relaxation's first steps, and DFT finished it. No distortion of lower symmetry was looked for, except any that an order of spins or orbitals brings, so the crystal may be unstable against one.", "The hull is built from a list of measured and predicted phases of these elements, in the same method. Most of those were relaxed by a learned potential and then loosely by DFT, which in a few left the potential's cell as it was.", "The energies of the metals with a U, and of O₂, F₂ and Cl₂, each have a shift that is fitted to measured formation enthalpies.", "A label such as Mn1 counts that element's sites, in the structure's order.", "The formation energy is relative to hcp Mg, Mn's fitted energy and O₂'s fitted energy.", "Its gap is called direct or indirect in the zone of the magnetic cell, which is twice as large as the crystal's primitive cell and folds its bands.", "In our tests on oxides, the gap in r²SCAN with a U missed measured ones by 0.5 eV on average, and was about as often too wide as too narrow.", "r²SCAN+U can choose the wrong magnetic order, or give one to a crystal that really has none."], "caution": "Some of these results are doubtful; see the notes after them.", "structure": {"cell": {"a": 3.041, "b": 9.287, "c": 5.068, "beta": 102.85}, "sites": [["Mg", "2a", 0.0197, 0, 0.1953], ["Mn", "2a", 0.2666, 0.155, 0.7317], ["Mn", "2a", 0.452, 0.7973, 0.722], ["O", "2a", 0.0115, 0.2159, 0.0234], ["O", "2a", 0.0838, 0.3373, 0.5509], ["O", "2a", 0.4267, 0.608, 0.5539], ["O", "2a", 0.4304, 0.9744, 0.9183]], "relaxed_in": "r²SCAN+U (U = 1.7 eV on Mn)", "before_relaxation": {"source": "a calculated one from the Alexandria database", "space_group": "P2_1", "cell": {"a": 3.09, "b": 9.408, "c": 5.158, "beta": 102.81}, "sites": [["Mg", "2a", 0.0218, 0, 0.1942], ["Mn", "2a", 0.2574, 0.1549, 0.7315], ["Mn", "2a", 0.4511, 0.7983, 0.722], ["O", "2a", 0.0103, 0.217, 0.0258], ["O", "2a", 0.0846, 0.3388, 0.5518], ["O", "2a", 0.4314, 0.6091, 0.5513], ["O", "2a", 0.4313, 0.9756, 0.9216]]}}, "values": {"formation_energy_eV_per_atom": -2.295, "energy_above_hull_meV_per_atom": 39, "band_gap_eV": 1.37, "gap_is_direct": false, "least_direct_gap_eV": 1.43, "density_g_per_cm3": 4.72, "volume_Å3_per_atom": 9.97, "magnetic_order": "antiferromagnetic", "kind_of_order_is_decided_in_this_method": true, "net_moment_μB_per_formula_unit": 0.0, "dimensions_of_bonding": 3, "is_polar": true, "nearest_neighbours_Å": {"Mn–O": 1.9, "Mg–O": 2.03}, "neighbours": {"Mg": "6 O at 2.03 to 2.29 Å [MgO₆ octahedron, uneven bonds, angles 75 to 122°; 1 more O at 2.86 Å]", "Mn1": "6 O (4 at 1.90 to 1.95 and 2 at 2.32 to 2.48 Å) [MnO₆ octahedron, uneven bonds, angles 75 to 104°]", "Mn2": "6 O at 1.92 to 2.24 Å [MnO₆ octahedron, uneven bonds, angles 81 to 106°]", "O1": "4 Mn (2 at 1.90 to 1.99 and 2 at 2.24 to 2.48 Å) and 1 Mg at 2.18 Å", "O2": "3 Mn (1 at 1.92, 1 at 1.95 and 1 at 2.22 Å) and 1 Mg at 2.05 Å", "O3": "3 Mn (1 at 1.94, 1 at 1.95 and 1 at 2.32 Å) and 2 Mg at 2.12 and 2.29 Å", "O4": "2 Mn at 1.93 and 1.94 Å and 2 Mg at 2.03 and 2.09 Å"}, "shortest_distances_of_other_pairs_Å": {"Mn–Mn": 2.94, "Mg–Mn": 2.99, "Mg–Mg": 3.04}, "lowest_mixture_of_other_formulas": [{"formula": "MgMn5O8", "space_group": "I-4m2", "share_of_atoms": 0.667, "formation_energy_eV_per_atom": -2.196, "structure_is_from": "the Materials Project"}, {"formula": "Mg2MnO4", "space_group": "P4_122", "share_of_atoms": 0.333, "formation_energy_eV_per_atom": -2.598, "structure_is_by_analogy": true}], "energy_above_that_mixture_meV_per_atom": 35}, "measured": ["Measured on MgMn2O4 (phase not stated): saturation moment per atom 0.029 μB (4.2 K, approximate).", "Measured on MgMn2O4 (I41/amd): volume 10.88 Å³/atom (diffraction)."], "notes_on_the_results": {"notes": ["Through its 6 O, Mg shares edges with 2 Mg and 5 Mn, and corners with 7 Mn. Through its 6 O, Mn1 shares edges with 3 Mg and 5 Mn, and corners with 3 Mg and 3 Mn (Mn–O–Mn 121 to 169°). Through its 6 O, Mn2 shares edges with 2 Mg and 5 Mn, and corners with 4 Mg and 3 Mn (Mn–O–Mn 121 to 169°).", "The crystal lies 39 meV per atom above another structure of this formula, a measured one (COD 1528844) in space group I4_1/amd. That structure has a formation energy of −2.335 eV per atom and 11.0 Å³ per atom, and is listed with 14 atoms in its primitive cell. On its own mesh of k-points, that structure's gap is 1.7 eV in r²SCAN+U (a full calculation may find another magnetic order, and a gap that differs by about 1 eV).", "Occupations of the d shells' natural orbitals, out of 1 for each spin, with U = 1.7 eV on Mn: Mn1, majority 1.00 × 2, 0.99, 0.97, 0.51 and minority 0.25, 0.12, 0.09, 0.07, 0.06; Mn2, majority 1.00 × 2, 0.99, 0.97, 0.48 and minority 0.25, 0.14, 0.09, 0.07, 0.06.", "The electrons with a U may settle in several states, and this is the lowest that a search found in this cell."]}, "run_times": {"relaxation_and_ground_state": ["The learned potential PET-OMat, first guess at the structure, which DFT may not use (14 atoms): 11 s on 4 vCPUs (AMD EPYC).", "r²SCAN+U single point, 24 runs (spin-polarised): from 19 s (14 atoms, 48 k-points, light settings) to 52 s (28 atoms, 24 k-points, light settings) on 4 vCPUs (Intel Xeon), summing to 12 min.", "r²SCAN+U single point, 2 runs (spin-polarised): 27 s (28 atoms, 144 k-points) and 32 s (14 atoms, 288 k-points) on 16 vCPUs (Intel Xeon).", "r²SCAN+U search for the lowest filling of the orbitals, 2 runs (spin-polarised, light settings): 29 s (14 atoms, 20 k-points) and 45 s (28 atoms, 12 k-points) on 4 vCPUs (Intel Xeon).", "r²SCAN+U relaxation, 2 runs (spin-polarised, 6 steps): 28 s (14 atoms, 72 k-points) and 42 s (28 atoms, 40 k-points) on 16 vCPUs (Intel Xeon).", "r²SCAN+U single point with band energies, 3 runs (28 atoms, 144 k-points, spin-polarised): from 25 s (bands at 31 k-points) to 61 s (bands at 25 k-points) on 16 vCPUs, summing to 2.1 min.", "Together these used 2.0 vCPU-hours."]}}